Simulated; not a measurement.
{"formula": "GdPdSb", "space_group": "P6_3mc", "property": "band gap", "method": {"name": "HSE06, without phonons or spin–orbit coupling", "program": "dft", "known_error": "In our tests HSE06 closed several narrow gaps, of up to 0.3 eV, and an optical one of 0.75 eV. A zero can also be false where the real crystal has a lower symmetry."}, "notes": ["The run keeps the crystal's symmetry, so it could miss a gap that needs orbitals or charges to order.", "The remaining notes are on the crystal's structure and ground state.", "A real form can lie above another if it is made at high pressure or temperature. DFT can also misrank two forms, as r²SCAN puts rutile above anatase, and hcp Co above bcc.", "r²SCAN can choose the wrong magnetic order in a metal."], "caution": "The crystal's structure or ground state is in some doubt; see the notes after the results.", "structure": {"cell": {"a": 4.595, "c": 7.511}, "sites": [["Gd", "2a", 0, 0, 0], ["Pd", "2b", "1/3", "2/3", 0.1719], ["Sb", "2b", "1/3", "2/3", 0.7732]], "relaxed_in": "r²SCAN", "starting_structure": "a calculated one from the Materials Project"}, "values": {"band_gap_eV": 0.0}, "ground_state": {"method": "r²SCAN", "program": "dft", "energy_above_hull_meV_per_atom": 43, "band_gap_eV": 0.0, "band_gap_with_spin_orbit_eV": 0.0, "magnetic_order": "antiferromagnetic", "kind_of_order_is_decided_in_this_method": false}, "notes_on_the_results": {"notes": ["The valence and conduction bands overlap, by at least 0.44 eV.", "The remaining notes are on the crystal's structure and ground state.", "The crystal lies 43 meV per atom above another structure of this formula, one built by analogy with a form of YPdSb, in space group F-43m.", "The magnetic order is undecided, since the lowest states are too close to rank with confidence."]}, "run_times": {"this_property": ["HSE06 single point with band energies, 2 runs (12 atoms, 54 k-points, bands at 6 k-points, spin-polarised): 8.5 to 11 min each on 16 vCPUs (AMD EPYC).", "PBEsol+U single point, 2 runs (12 atoms, 8 k-points, spin-polarised): 7 to 9 s each on 4 vCPUs (AMD EPYC).", "PBEsol+U search for the lowest filling of the orbitals (12 atoms, 8 k-points, spin-polarised, light settings): 45 s on 4 vCPUs (AMD EPYC).", "Together these used 5.1 vCPU-hours."]}}